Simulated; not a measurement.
{"formula": "Mn2RhGa", "space_group": "F-43m", "property": "surface energy and work function", "of": {"face": "(1 0 0)", "terminations": ["MnGa, with MnRh at 1.52 Å beneath it as cut", "MnRh, with MnGa at 1.52 Å beneath it as cut"]}, "method": {"name": "r²SCAN on a slab", "program": "dft", "known_error": "In our r²SCAN tests on four faces of Fe and Ni, work functions were 0.25 to 1.0 eV too low, and Fe's mean surface energy matched measurement; other magnets' are untested."}, "notes": ["The slab was started in the crystal's magnetic order, and no other was tried at the face.", "The surface stress is rough: in our test on one face of a metal, it went from 0.8 to 1.9 N/m with the mesh and the thickness.", "The moments are sizes, for each element's outermost atoms, however deep those lie. Each is within a sphere whose radius is about 0.4 of its atom's shortest bond, so a change in that bond at the face changes the value by that alone.", "The cut breaks 21.8 Mn–Ga (2.62 to 3.03 Å), 21.8 Mn–Rh (2.62 to 3.03 Å), 10.9 Mn–Mn (2.62 Å) and 10.9 Rh–Ga (2.62 Å) bonds per nm², for the two new faces together.", "The slab's two sides differ, so its energy and stress are their means, and any pair of numbers is in the order of the terminations.", "The slab is bare and stoichiometric. A learned potential (PET-OMat) chose its cut and starting positions, from which r²SCAN relaxed it, with its middle held. A reconstruction may have been missed, and no other thickness was tried.", "The remaining notes are on the crystal's structure and ground state.", "r²SCAN can give a metal moments that are too large, or that the real one lacks, and can choose the wrong order.", "r²SCAN's large moments on Mn made several metals' volumes over 5% too large in our tests."], "values": {"mean_surface_energy_J_per_m2": 1.76, "work_function_eV": [3.82, 4.15], "mean_tensile_surface_stress_averaged_over_directions_N_per_m": 2.8, "outer_atoms_move_out_from_slab_middle_A": [{"Mn": 0.08, "Ga": -0.07}, {"Mn": 0.22, "Rh": -0.14}], "moment_within_spheres_of_topmost_atoms_μB": [{"Mn": 4.25}, {"Mn": 4.36}], "their_moment_within_spheres_in_the_crystal_μB": [{"Mn": 3.85}, {"Mn": 3.56}]}, "structure": {"cell": {"a": 6.059}, "sites": [["Mn", "4a", 0, 0, 0], ["Mn", "4c", 0.25, 0.25, 0.25], ["Rh", "4b", 0.5, 0.5, 0.5], ["Ga", "4d", 0.75, 0.75, 0.75]], "relaxed_in": "r²SCAN", "starting_structure": "a calculated one from the Alexandria database", "slab": {"atoms": 16, "thickness_A": 12.1, "surface_cell": {"a": 4.28, "b": 4.28, "gamma": 90.0}}}, "ground_state": {"method": "r²SCAN", "program": "dft", "energy_above_hull_meV_per_atom": 4, "magnetic_order": "ferrimagnetic"}, "run_times": {"this_property": ["The learned potential PET-OMat, first guess at the structure, which DFT may not use (4 atoms): 11 s on 4 vCPUs (AMD EPYC).", "The learned potential PET-OMat, screening and relaxations of candidate slabs, 3 runs (at most 96 atoms): from 22 s (1 face) to 93 s (8 faces) on 16 vCPUs (AMD EPYC), summing to 2.4 min.", "r²SCAN relaxation in a fixed cell, 3 runs (spin-polarised, cell with vacuum): from 17 s (12 atoms, 81 k-points, 5 steps) to 66 s (16 atoms, 81 k-points, 5 steps) on 16 vCPUs, summing to 2.0 min.", "r²SCAN single point, 3 runs (spin-polarised, cell with vacuum): from 16 s (12 atoms, 169 k-points) to 41 s (20 atoms, 117 k-points) on 16 vCPUs (AMD EPYC), summing to 95 s.", "r²SCAN single point, 3 runs (4 atoms, spin-polarised): from 2.4 min (3,211 k-points) to 4.7 min (3,627 k-points) on 4 vCPUs (Intel Xeon), summing to 9.9 min.", "Together these used 2.3 vCPU-hours.", "These runs were for 3 cuts of its faces together."]}}